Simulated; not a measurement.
{"formula": "Zr2Ru3Sb2", "space_group": "R3m", "property": "surface energy and band edges", "of": {"face": "(0 1 -1 2)", "terminations": ["half a plane of Ru, with 2 Zr at 0.91 Å beneath it as cut", "half a plane of Ru, with 2 Sb at 0.92 Å beneath it as cut"]}, "method": {"name": "r²SCAN on a slab, with HSE06 for the band edges that are marked so", "program": "dft", "known_error": "In our tests on ten faces, ionisation energies were on average 0.4 eV off in HSE06 and 0.8 in r²SCAN, and up to 1.1 and 1.7 too low (MgO), and seven faces' affinities 0.3 and 0.4 eV off on average, and up to 0.9 and 1.2; the surface energy is untested."}, "notes": ["The band edges given are the crystal's own.", "The surface stress is rough: in our test on one face of a metal, it went from 0.8 to 1.9 N/m with the mesh and the thickness.", "The cut leaves half of one plane on each side, and a face that ends in a whole plane can have very different values.", "The slab's two sides differ, so its energy and stress are their means, and any pair of numbers is in the order of the terminations.", "The slab is bare and stoichiometric. A learned potential (PET-OMat) chose its cut and starting positions, from which r²SCAN relaxed it, with its middle held. A reconstruction may have been missed.", "The values leave out spin–orbit coupling."], "caution": "Some of these results are doubtful; see the notes after them.", "values": {"mean_surface_energy_J_per_m2": 1.98, "ionisation_energy_eV": [3.39, 4.52], "electron_affinity_eV": [2.61, 3.74], "ionisation_energy_hse06_eV": [3.45, 4.64], "electron_affinity_hse06_eV": [2.26, 3.45], "work_function_eV": [3.47, 4.6], "mean_tensile_surface_stress_averaged_over_directions_N_per_m": 1.8, "outer_atoms_move_out_from_slab_middle_A": [{"Ru": -0.36}, {"Ru": -0.36}]}, "structure": {"cell": {"a": 4.504, "c": 21.958}, "sites": [["Zr", "3a", 0, 0, 0], ["Zr", "3a", 0, 0, 0.4922], ["Ru", "3a", 0, 0, 0.1245], ["Ru", "3a", 0, 0, 0.6185], ["Ru", "3a", 0, 0, 0.8729], ["Sb", "3a", 0, 0, 0.2511], ["Sb", "3a", 0, 0, 0.7433]], "relaxed_in": "r²SCAN", "starting_structure": "a calculated one from the Open Quantum Materials Database", "slab": {"atoms": 84, "thickness_A": 22.1, "surface_cell": {"a": 7.77, "b": 9.01, "gamma": 90.0}}}, "ground_state": {"method": "r²SCAN", "program": "dft", "energy_above_hull_meV_per_atom": 0, "magnetic_order": "none"}, "notes_on_the_results": {"notes": ["The slab has no gap, because its faces have states of their own or charge passes between them. Moments or a larger reconstruction could open a gap and lower the energy.", "The band edges in HSE06 rest on its gap for the crystal, of 1.20 eV. In our tests on eight semiconductors of Ru or Ir, HSE06's gaps were 0.3 eV wider than measured on average, and r²SCAN's were the nearer in six.", "HSE06 was run on a mesh that is coarse for a slab with no gap, so its band edges are less sure.", "The cut breaks 17.2 Zr–Sb (3.10 to 3.30 Å), 11.4 Ru–Sb (2.71 to 2.85 Å) and 11.4 Zr–Ru (2.71 to 2.81 Å) bonds per nm², besides 8.6 Ru–Ru (3.12 to 3.16 Å) contacts, for the two new faces together.", "Another cut of this face gives 1.95 J/m², as the mean of its two sides.", "The remaining notes are on the crystal's structure and ground state.", "Without spin–orbit coupling, a narrow gap in r²SCAN of a compound of Sb, Te, Hg or Tl can be too wide as well as too narrow."]}, "run_times": {"this_property": ["The learned potential PET-OMat, first guess at the structure, which DFT may not use (7 atoms): 8 s on 4 vCPUs (AMD EPYC).", "The learned potential PET-OMat, screening and relaxations of candidate slabs, 4 runs (at most 128 atoms): from 47 s (1 face) to 2.2 min (14 faces) on 16 vCPUs, summing to 4.8 min.", "r²SCAN single point, 13 runs: from 16 s (7 atoms, 245 k-points) to 3.2 min (7 atoms, 1,428 k-points) on 4 vCPUs, summing to 15 min.", "r²SCAN single point, 31 runs: from 14 s (28 atoms, 10 k-points, cell with vacuum) to 6.1 min (84 atoms, 42 k-points, cell with vacuum) on 16 vCPUs (AMD EPYC), summing to 63 min.", "r²SCAN relaxation in a fixed cell, 18 runs (cell with vacuum): from 27 s (28 atoms, 15 k-points, 6 steps) to 5.2 min (84 atoms, 20 k-points, 5 steps) on 16 vCPUs (AMD EPYC), summing to 33 min.", "HSE06 single point with band energies (7 atoms, 108 k-points, bands at 4 k-points): 34 s on 16 vCPUs (AMD EPYC).", "r²SCAN single point with band energies, 2 runs (7 atoms, bands at 1 k-point): 6 s (108 k-points) and 8 s (196 k-points) on 4 vCPUs.", "HSE06 single point, 6 runs (cell with vacuum): from 2.0 min (28 atoms, 10 k-points) to 8.1 min (56 atoms, 9 k-points) on 16 vCPUs (AMD EPYC), summing to 24 min.", "Together these used 34 vCPU-hours.", "These runs were for 7 cuts of its faces together."]}}